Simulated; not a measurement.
{"what": "Modifying a surface, as before an etch: OH replaced by Br, on hydroxylated MgO(111), with 13.1 bridging OH per nm²", "coverage": "9 exchanges in the cell, which is 9.8 per nm², or 3/4 for each (1×1) cell of the unreconstructed face", "series": "The coverage changes, through 1, 3, 6, 9 and 12 in the cell.", "method": "Plane-wave PAW DFT in our DFT code, with a smooth cutoff centred on 570 eV, a Γ-centred 2×2 mesh, a dipole correction, and Gaussian smearing of 0.02 eV, extrapolated to zero. Slabs and gases were relaxed in r²SCAN+rVV10. RPBE, rev-vdW-DF2 and HSE06 are single points on the r²SCAN+rVV10 structures and lattice, and of those only rev-vdW-DF2 has dispersion. The cell keeps the untreated lattice, so a modified layer can be strained. Energies have no zero-point, thermal or spin–orbit terms, and none is a barrier. Each slab's energy had a search for lower electronic states, spin-polarised ones included (a lighter one in HSE06). Each gas is the lowest of a few shapes, in each functional's own lowest spin, which needn't be the measured ground state.", "starting_surface": "Mg₃₆H₂₄O₄₈, over 91.5 Å². The slab was cut from the bulk crystal, with 3 layers of Mg, of which the lowest is held. Both its outer planes are of OH.", "search": "Basin hopping with short anneals, on the learned potentials PET-MAD-XS and PET-MAD-S (1.6), which have no spin, tried 16,041 structures, with the added atoms on the surface, in its bonds and beneath it. From the lowest, 200 more were tried on another learned potential. The lowest structures at a lower coverage (repeated at other sites), at a neighbouring coverage (after a further search) and with other added elements were also tried here, first on a learned potential. The surface's own atoms could move, but none was added or lost beyond the exchange, which fixes only the net composition. A structure didn't count if a molecule had come off (but for a hydride that hydrogen bonds hold), if two like added atoms had bonded, if one lay among the held atoms, or if it stood over 6 Å above the starting top. DFT calculated 21 of them and relaxed 19, with PET-MAD-S choosing the optimiser's steps. The lowest in this cell needn't be the real surface's form, nor one that it can reach.", "known_errors": "This surface's values haven't been checked against measurements. On elemental metals, r²SCAN+rVV10 overbound 14 measured adatoms by a mean 12% of their bonds (0.41 eV), and RPBE erred by 5%. Against nine measured enthalpies of reactions among main-group gases, the bare electronic energies were off by a mean 2% (0.16 eV) in r²SCAN+rVV10, 8% in RPBE, 5% in rev-vdW-DF2 and 2% in HSE06. Against four of tungsten's fluorides, which also lack spin–orbit coupling, r²SCAN+rVV10 overbound by a mean 7% (0.9 eV). Removal energies haven't been checked against measurements, and aren't etch rates. They can jump by several eV between coverages, with how well the hole heals. Of about 1,600 whose remaining atoms another calculation also reached, a fifth were over 10% lower with the rest in its lowest known form. RPBE's removal energies can be far below the others'. In one test each on Si, TiN and HfO₂, relaxing the slabs in RPBE at its own volume raised them by 1, 5 and 19% (up to 0.65 eV), which closed under a fifth of that difference. A second search, twice as hard and from another seed, ended over 0.05 eV a cell above or below the first in 3 of 78 plain overlayers, and in 33 of 76 rebuilt layers. Those 33 differed by a median 3% of the mean reaction energy (0.04 eV), and four by over 10%. On the same structures and one k-point, VASP differed from our DFT code by a mean 0.7% in both 173 reaction energies (0.01 eV) and 100 removal energies (0.03 eV). Lower structures can still have been missed. A rebuilt layer's shift of levels depends on the structure that its search ended in, which all the methods share. In 76 such layers a second search moved it by a mean 22% (0.24 eV) in r²SCAN+rVV10, and by up to 2 eV, with a change of sign. It moved 78 plain overlayers' shifts by a mean 4%, and seven of those by 0.05 to 0.5 eV.", "lowest_structure_in_r²SCAN+rVV10": "Back bonds broken in the cell, besides those of the atoms that were exchanged: 7. Added atoms that lie beneath a neighbour: 2. Atoms other than H, N, O, S and halogens that lie over 1.2 Å from the starting places that they best match: 3 Mg (up to 4.3 Å; 2 lifted by over 1.5 Å, and at most 4.2). New bonds among the surface's own atoms: 1 Mg–O. New bonds to the starting surface's terminal groups aren't counted, though those can take part.", "reaction_energies_eV (negative is downhill)": [{"reaction": "OH(surface) + HBr(g) → Br(surface) + H₂O(g)", "mean_from_the_starting_surface": {"r²SCAN+rVV10": 0.39, "RPBE": 0.19, "rev-vdW-DF2": 0.33, "HSE06": 0.31}, "methods_on_its_sign": "they agree", "mean_from_6_to_9_in_the_cell": {"r²SCAN+rVV10": 0.56, "RPBE": 0.17, "rev-vdW-DF2": 0.44, "HSE06": 0.43}}, {"reaction": "OH(surface) + 1/2 Br₂(g) → Br(surface) + 1/2 O₂(g) + 1/2 H₂(g)", "mean_from_the_starting_surface": {"r²SCAN+rVV10": 2.35, "RPBE": 2.07, "rev-vdW-DF2": 2.31, "HSE06": 2.38}, "methods_on_its_sign": "they agree"}], "taking_off_an_atom": {"about": "The energy to take one atom of the surface into the gas, alone or with ligands from within 5 Å. PET-MAD-S ranked up to 12 unlike atoms that have enough within that reach, mostly with only their own and the nearest others, and DFT relaxed what the easiest of those left behind. That had no further search, so each value is an upper bound on its reaction's energy in this cell. A lone atom was taken from a modified site. Bonds and moves are net changes, since a like atom can drop into the hole. Only these products were tried.", "from_this_surface": [{"leaves_as": "MgBr₂(g)", "its_unpaired_electrons_in_r²SCAN+rVV10": 0, "energy_eV": {"r²SCAN+rVV10": 2.03, "RPBE": 1.01, "rev-vdW-DF2": 1.81, "HSE06": 1.47}, "methods_on_the_sign": "they agree", "bonds_cut": {"Mg–Br": 3}, "net_bonds_gained_by_the_rest": {"Mg–Br": 1}, "its_ligands": "It had 2 of its 2 ligands already.", "atoms_tried": 2, "largest_move_of_the_rest_Å": 2.95}]}, "the_modified_layer": {"about": "All in r²SCAN+rVV10, as means over each group. For the surface's own atoms, two numbers are the values before and after the modification. Bonds are judged by distance. A back bond joins two of the starting surface's atoms, other than H and terminal groups, and counts as broken once it's 25% longer or another atom has gone into it. ICOHP (more negative for a stronger covalent bond, and not a bond energy) and the bond order ICOBI come from our DFT code's own, still provisional projection, and compare only between bonds of the same elements. Bader's charges are left out where their basins are in doubt. Löwdin's depend on the projection, and show only trends. An H on an anion can lie near enough to Mg to count as bonded to it, here and in the removals, which is only a contact.", "added_atoms": [{"atoms": "3 Br, bonded to 3 Mg", "height_over_those_Å": 1.83, "Bader_charge_e": -0.84, "Löwdin_charge_e": -0.6, "Br–Mg": {"length_Å": 2.654, "range_Å": [2.6, 2.81], "ICOHP_eV": -1.21, "ICOBI": 0.17}}, {"atoms": "2 Br, bonded to 4 Mg, with at least one of those over 0.6 Å above it", "height_over_those_Å": 0.59, "Bader_charge_e": -0.89, "Löwdin_charge_e": -0.65, "Br–Mg": {"length_Å": 2.787, "range_Å": [2.66, 2.92], "ICOHP_eV": -0.83, "ICOBI": 0.11}}, {"atoms": "2 Br, bonded to 1 Mg", "height_over_those_Å": 0.26, "Bader_charge_e": -0.81, "Löwdin_charge_e": -0.67, "Br–Mg": {"length_Å": 2.388, "ICOHP_eV": -1.96, "ICOBI": 0.34}}, {"atoms": "2 Br, bonded to 2 Mg", "height_over_those_Å": 0.4, "Bader_charge_e": -0.84, "Löwdin_charge_e": -0.64, "Br–Mg": {"length_Å": 2.542, "range_Å": [2.52, 2.58], "ICOHP_eV": -1.38, "ICOBI": 0.22}}], "lowest_and_highest_added_atom_over_the_starting_top_Å": [-0.48, 2.92], "mean_distance_to_the_nearest_like_added_atom_Å": {"Br": 3.77}, "the_surface's_atoms": [{"atoms": "6 Mg, bonded to 1 Br of the added atoms", "rise_Å": -0.09, "Bader_charge_e": [1.75, 1.73], "change_of_Löwdin_charge_e": -0.02, "back_bonds_an_atom": {"before": 6.0, "kept": 4.0, "lost_in_the_exchange": 2.0}, "kept_back_bonds": {"to": "O", "length_Å": [2.081, 2.021], "ICOHP_eV": [-1.39, -1.46], "ICOBI": [0.135, 0.16]}}, {"atoms": "3 Mg, bonded to 2 Br of the added atoms", "rise_Å": -0.03, "Bader_charge_e": [1.75, 1.73], "change_of_Löwdin_charge_e": -0.04, "back_bonds_an_atom": {"before": 6.0, "kept": 4.0, "lost_in_the_exchange": 2.0}, "kept_back_bonds": {"to": "O", "length_Å": [2.08, 2.045], "ICOHP_eV": [-1.39, -1.41], "ICOBI": [0.135, 0.147]}}, {"atoms": "1 Mg, bonded to 3 Br of the added atoms", "rise_Å": -0.04, "Bader_charge_e": [1.75, 1.74], "change_of_Löwdin_charge_e": -0.05, "back_bonds_an_atom": {"before": 6.0, "kept": 2.0, "broken": 1.0, "lost_in_the_exchange": 3.0, "new": {"O": 1.0}}, "kept_back_bonds": {"to": "O", "length_Å": [2.102, 2.053], "ICOHP_eV": [-1.35, -1.36], "ICOBI": [0.134, 0.156]}}, {"atoms": "2 lifted Mg, bonded to 4 Br of the added atoms", "rise_Å": 4.14, "Bader_charge_e": [1.75, 1.69], "change_of_Löwdin_charge_e": -0.09, "back_bonds_an_atom": {"before": 6.0, "kept": 0.0, "broken": 3.0, "lost_in_the_exchange": 3.0}}], "broken_back_bonds_in_the_cell": 7}, "levels_eV": {"about": "The edges are the highest filled and lowest empty levels on the mesh, from the vacuum over the top face. The whole slab's are often states of its untreated back, so the upper half's take only levels with a third or more of their weight above about the starting slab's middle, and can jump by 1 eV or more as a level crosses that share. They are a thin slab's, which may be surface states, and aren't the bulk's ionisation energy or electron affinity.", "edges": {"r²SCAN+rVV10": {"before": {"whole_slab": [-3.83, -0.58], "upper_half": [-3.83, -0.58]}, "after": {"whole_slab": [-7.23, -4.87], "upper_half": [-7.23, -3.22]}}, "HSE06": {"before": {"whole_slab": [-4.51, -0.66], "upper_half": [-4.51, -0.66]}, "after": {"whole_slab": [-7.75, -5.03], "upper_half": [-7.75, -3.05]}}}, "rise_of_the_vacuum_level_over_the_held_atoms'_potential": {"r²SCAN+rVV10": 4.32, "RPBE": 4.16, "rev-vdW-DF2": 4.15, "HSE06": 4.39}}, "other_structures": {"others_that_r²SCAN+rVV10_relaxed_to_within_0.01_to_0.2_eV_a_cell": 3, "some_with_other_sites_or_bonds (which needn't be the next lowest)": [{"r²SCAN+rVV10_energy_above_this_one_eV_a_cell": 0.0, "added_atoms": "5 Br bonded to 2 Mg; 2 Br bonded to 3 Mg; 2 Br bonded to 3 Mg, with at least one of those over 0.6 Å above it. Broken bonds of the surface's own: 9. New ones: 2."}, {"r²SCAN+rVV10_energy_above_this_one_eV_a_cell": 0.2, "added_atoms": "3 Br bonded to 1 Mg; 2 Br bonded to 2 Mg; 2 Br bonded to 3 Mg; 1 Br bonded to 4 Mg, with at least one of those over 0.6 Å above it; 1 Br bonded to 5 Mg, with at least one of those over 0.6 Å above it. Broken bonds of the surface's own: 7. New ones: 1."}]}, "structure": {"about": "Relaxed in r²SCAN+rVV10, in Cartesian Å, and without its 60 deepest atoms.", "cell": [[10.276, 0.0, 0.0], [-5.138, 8.899, 0.0], [0.0, 0.0, 28.0]], "added": ["Br 8.73 0.01 13.81", "Br 0.62 3.93 13.29", "Br 5.71 4.78 13.26", "Br -3.11 8.62 13.03", "Br 3.42 2.96 10.76", "Br -1.70 5.93 10.74", "Br 3.96 6.81 10.51", "Br 6.47 0.76 10.48", "Br -0.11 1.52 10.42"], "others": ["Mg 0.30 1.57 13.05", "Mg 5.11 7.07 12.99", "H 0.93 4.55 10.86", "H 6.05 4.32 10.86", "H -1.96 8.88 10.83", "O 0.96 4.65 9.89", "O 6.11 4.28 9.89", "O -1.94 8.88 9.87", "Mg 4.26 1.37 8.87", "Mg 4.40 4.45 8.85", "Mg 1.66 3.06 8.84", "Mg 8.50 0.01 8.84", "Mg -0.72 4.47 8.80", "Mg 6.88 2.79 8.80", "Mg 6.81 5.79 8.80", "Mg -0.95 7.51 8.80", "Mg 1.82 6.03 8.78", "Mg 1.56 0.04 8.76", "O -2.47 4.38 7.74", "O 0.00 6.04 7.73", "O 2.66 4.50 7.73", "O -2.67 7.36 7.73", "O 5.13 2.87 7.72", "O 2.49 1.53 7.72", "O 2.56 7.45 7.64", "O 5.09 8.87 7.62", "O 7.74 1.47 7.61", "O 5.23 5.78 7.60", "O 0.09 3.12 7.60", "O -0.18 8.89 7.60"]}, "run_times": ["r²SCAN+rVV10 relaxation of the starting surface in our DFT code, with other functionals' single points (108 atoms): 1,101 s on 16 vCPUs (Intel Xeon).", "r²SCAN+rVV10 relaxations of a gas in our DFT code, with other functionals' single points, 6 runs (2 to 3 atoms): 29 to 800 s each on 8 vCPUs (AMD EPYC).", "relaxations with the treatment undone, on the learned potential PET-MAD-S (1.6): 88 s on 16 vCPUs (AMD EPYC).", "HSE06 single points in our DFT code, from r²SCAN+rVV10's states (108 atoms): 706 s on 32 vCPUs (AMD EPYC 9755).", "basin hopping on the learned potentials PET-MAD-XS and PET-MAD-S (1.6), 3 runs (99 atoms): 1,566 to 2,858 s each on 16 vCPUs (AMD EPYC, Intel Xeon).", "random changes to structures, with no calculation: 7 s on 4 vCPUs (AMD EPYC).", "relaxations with a learned potential, and not DFT, 4 runs (99 atoms): 1 to 18 s each on one shared H100.", "r²SCAN+rVV10 relaxations of a coverage's candidates in our DFT code, with other functionals' single points, 2 runs (99 atoms): 484 to 1,820 s each on 16 vCPUs (AMD EPYC, Intel Xeon).", "r²SCAN+rVV10 relaxations of the surfaces that products leave behind, in our DFT code, with other functionals' single points (96 atoms): 789 s on 16 vCPUs (AMD EPYC 9755).", "HSE06 single points in our DFT code, from r²SCAN+rVV10's states (99 atoms): 51 s on one H100."]}